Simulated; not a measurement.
{"formula": "Mg2GeO4", "space_group": "Fd-3m", "property": "phonon-limited carrier mobility", "of": {"carriers": "electrons"}, "method": {"name": "Iterated Boltzmann equation with all phonons and electron–phonon matrix elements in PBEsol at the structure given, dipoles and quadrupoles included, on bands that our own script fitted to HSE06's, without spin–orbit coupling", "program": "ABINIT 10.8.3, and our DFT code for HSE06's bands", "known_error": "It leaves out defects, dopants, polarons and two-phonon scattering, and in our tests ten mobilities of crystals without oxygen came out 0.7 to 3.2 times those measured, and those of KTaO₃'s and anatase's electrons, which lie in bands of d states, five and eight times."}, "notes": ["The remaining notes are on the crystal's structure and ground state.", "The measured crystal that matches it was made under high pressure, and may be only metastable at normal pressure.", "The gap in r²SCAN is typically 20 to 30% too narrow, by our tests."], "caution": "Some of these results are doubtful; see the notes after them.", "values": {"drift_mobility_300K_cm2_per_V_s": 290, "weighted_mobility_300K_cm2_per_V_s": 59, "diffusion_coefficient_300K_cm2_per_s": 7.5, "momentum_relaxation_time_300K_fs": 58, "acoustic_branches_share_of_resistance_to_nearest_5_percent": 0, "conductivity_mass_300K_in_electron_masses": 0.36, "density_of_states_mass_of_all_valleys_300K_in_electron_masses": 0.35, "effective_density_of_states_300K_1e19_per_cm3": 0.51, "modelled_seebeck_coefficient_at_1e18_per_cm3_300K_microvolt_per_K": -300, "modelled_highest_power_factor_300K_microwatt_per_cm_K2": 6.0, "electronic_permittivity": 3.1, "static_permittivity": 8.2, "highest_phonon_energy_meV": 100}, "structure": {"origin_choice": 2, "cell": {"a": 8.248}, "sites": [["Mg", "16c", 0, 0, 0], ["Ge", "8b", 0.375, 0.375, 0.375], ["O", "32e", 0.2502, 0.2502, 0.2502]], "relaxed_in": "r²SCAN", "starting_structure": "a measured one from the Crystallography Open Database"}, "ground_state": {"method": "r²SCAN", "program": "our DFT code", "energy_above_hull_meV_per_atom": 0, "magnetic_order": "none"}, "notes_on_the_results": {"notes": ["The electrons lie in one valley at Γ.", "The permittivities are PBEsol's, with its gap widened by 1.88 eV, as much as HSE06 widens it between PBEsol's edges. 1/ε∞ − 1/ε₀, together with the polar phonons' energy, sets how strongly those of long wavelength scatter. At shorter wavelengths the scattering keeps more of PBEsol's own screening.", "The Seebeck coefficient and the power factor are from a model with these carriers alone, in which the conductivity is a power of the energy, fitted to the Boltzmann equation's solution. The power factor is the highest within the doping that the model covers, at about 5 × 10¹⁸ per cm³. The model leaves out scattering by dopants, screening by their carriers, and phonon drag. In our tests on 19 samples of seven crystals, within the doping that it covers, it gave 0.3 to 1.4 times the measured Seebeck coefficients, and typically 0.8 times. It gave 1.2 to 6 times four measured power factors. Whether a crystal with so wide a gap can be doped that far isn't calculated. With a third as many wavevectors the power factor is 18% higher.", "With PBEsol's own bands (conductivity mass 0.34 mₑ) and electronic permittivity (3.4), the mobility would be about 1.1 times as high. With a third as many wavevectors for the carriers, the mobility is 12% higher, so a finer mesh would probably lower it further.", "The remaining notes are on the crystal's structure and ground state.", "Learned potentials relaxed some other structures of this formula and put them higher, and DFT didn't calculate them, so one may still be lower."]}, "run_times": {"this_property": ["ABINIT, PBEsol search for band valleys with its ground state (14 atoms): 8.9 min on 32 vCPUs (AMD EPYC).", "ABINIT, PBEsol DFPT electron–phonon coupling with its ground state and iterative Boltzmann mobilities (14 atoms, 3×3×3 q-mesh, k-meshes up to 54×54×54 near the band edge): 3.5 h on 60 vCPUs (AMD EPYC)."]}}